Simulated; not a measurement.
{"formula": "Zr3S4", "space_group": "P-1", "property": "Bader charges", "method": {"name": "r²SCAN, with Bader's analysis of the density", "program": "our DFT code", "known_error": "In our tests on over 100 crystals, our DFT code's and VASP's mean charges of an element differed by 0.01 e in the median, and by about 0.3 e at most, in perchlorates, where our DFT code's match a calculation with all the electrons."}, "notes": ["Sites are numbered by element in the order of the structure's list, and are given only where an element's atoms differ by 0.05 e or more.", "A Bader charge is not an oxidation state: in a salt it's usually smaller, and in an alloy it also counts how the atoms share the space.", "Our own script averages the atoms' charges, and gives any maximum of the density on a bond between two like atoms of a non-metal or metalloid to those atoms.", "Electrons between the atoms, as in an electride, count as an atom's unless the density has a maximum there."], "structure": {"cell": {"a": 7.311, "b": 7.315, "c": 24.353, "alpha": 89.86, "beta": 81.45, "gamma": 60.26}, "sites": [["Zr", "1a", 0, 0, 0], ["Zr", "1b", 0, 0, 0.5], ["Zr", "1c", 0, 0.5, 0], ["Zr", "1d", 0.5, 0, 0], ["Zr", "1f", 0.5, 0, 0.5], ["Zr", "1g", 0, 0.5, 0.5], ["Zr", "2i", 0.0241, 0.2303, 0.2522], ["Zr", "2i", 0.2175, 0.3955, 0.6229], ["Zr", "2i", 0.2331, 0.6047, 0.3768], ["Zr", "2i", 0.2401, 0.1468, 0.371], ["Zr", "2i", 0.2578, 0.6147, 0.8785], ["Zr", "2i", 0.2746, 0.1402, 0.8742], ["Zr", "2i", 0.28, 0.8554, 0.1275], ["Zr", "2i", 0.4897, 0.7702, 0.2441], ["Zr", "2i", 0.4887, 0.2282, 0.2522], ["S", "2i", 0.1125, 0.6932, 0.0651], ["S", "2i", 0.1174, 0.4547, 0.306], ["S", "2i", 0.1262, 0.4473, 0.812], ["S", "2i", 0.1258, 0.9404, 0.8142], ["S", "2i", 0.1275, 0.1871, 0.0647], ["S", "2i", 0.1282, 0.9276, 0.3141], ["S", "2i", 0.1286, 0.6936, 0.5614], ["S", "2i", 0.132, 0.1741, 0.563], ["S", "2i", 0.3612, 0.087, 0.1823], ["S", "2i", 0.3741, 0.073, 0.6858], ["S", "2i", 0.3763, 0.8165, 0.937], ["S", "2i", 0.3775, 0.8088, 0.4346], ["S", "2i", 0.3778, 0.56, 0.6887], ["S", "2i", 0.3795, 0.5497, 0.1886], ["S", "2i", 0.3807, 0.3279, 0.945], ["S", "2i", 0.3817, 0.3074, 0.4387]], "relaxed_in": "r²SCAN", "starting_structure": "a calculated one from the Materials Project"}, "values": {"mean_charges_e": {"Zr": 1.82, "S": -1.37}, "charges_of_unlike_sites_e": {"Zr1": 1.94, "Zr2": 1.92, "Zr3": 1.88, "Zr4": 1.86, "Zr5": 1.92, "Zr6": 1.79, "Zr7": 1.84, "Zr8": 1.81, "Zr9": 1.8, "Zr10": 1.75, "Zr11": 1.89, "Zr12": 1.76, "Zr13": 1.75, "Zr14": 1.79, "Zr15": 1.84, "S1": -1.27, "S2": -1.55, "S3": -1.28, "S4": -1.34, "S5": -1.42, "S6": -1.28, "S7": -1.31, "S8": -1.48, "S9": -1.59, "S10": -1.28, "S11": -1.3, "S12": -1.36, "S13": -1.33, "S14": -1.27, "S15": -1.52, "S16": -1.31}, "mean_basin_volumes_Å3": {"Zr": 13.5, "S": 24.7}}, "ground_state": {"method": "r²SCAN", "program": "our DFT code", "energy_above_hull_meV_per_atom": 35, "magnetic_order": "none"}, "run_times": {"this_property": ["Our DFT code, r²SCAN single point with Bader charges (56 atoms, 84 k-points): 3.0 min on 16 vCPUs (Intel Xeon)."]}}